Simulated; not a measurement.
{"formula": "Ba2YTaO6", "space_group": "Fm-3m", "property": "point defect", "of": {"defect": "Ba on Y's site"}, "method": {"name": "DD-RSH-CAM supercell at one k-point, with the atoms held where r²SCAN left them after a search in PBEsol, and corrected for its size", "program": "VASP 6.6.1, with our DFT code for the band gap and the permittivities, and pydefect 0.10.1 for the correction"}, "notes": ["This Ba has no valence electron left to give once the defect's charge is −1, so at +3 the further holes are on the host's atoms. Only the nearest neighbours are listed, so longer bonds may be left out.", "The remaining notes are on the crystal's structure and ground state.", "In a wide-gap oxide of Ti, V, Nb, Ta, Mo or W, the gap in r²SCAN is typically 0 to 15% below the measured edge of absorption, by our tests."], "caution": "Some of these results are doubtful; see the notes after them.", "values": {"host_band_gap_eV": 6.22, "stable_charges": null, "transition_levels": [{"charges": "+3/-1", "above_valence_band_eV": null, "below_conduction_band_eV": null}]}, "structure": {"cell": {"a": 8.458}, "sites": [["Ba", "8c", 0.25, 0.25, 0.25], ["Y", "4a", 0, 0, 0], ["Ta", "4b", 0.5, 0.5, 0.5], ["O", "24e", 0.2643, 0, 0]], "relaxed_in": "r²SCAN", "starting_structure": "a calculated one from the Materials Project"}, "ground_state": {"method": "r²SCAN", "program": "our DFT code", "energy_above_hull_meV_per_atom": 0, "magnetic_order": "none"}, "notes_on_the_results": {"notes": ["The perfect crystal gains by a distortion that a defect or a carrier set off in another calculation, so it is probably unstable at 0 K, and these numbers are for the undistorted form.", "Charges from +3 to −1 were calculated, in a supercell of 60 atoms whose images lie 10.4 Å apart. There, at one mean-value k-point, away from Γ, VASP relaxed 19 defect structures with PBEsol, and then, with r²SCAN, the best at each charge that the defect held. A relaxation stops, often at its first step in the second functional, once it is predicted to gain under 4 meV more in the first or 8 meV in the second, and that gain is counted. One that runs out of steps may have up to 50 meV left. The size correction (after Kumagai and Oba) uses a static permittivity of 44.", "VASP then ran DD-RSH-CAM on five of the defect's structures and on the perfect cell, with the atoms held. Those are the states that were stable in r²SCAN or might become so, and the hybrid hasn't tested any other charge. The valence-band top is the perfect cell's highest level, moved by r²SCAN's step from its k-point to the true top, and the gap of 6.2 eV is DD-RSH-CAM's by our DFT code. These values leave out spin–orbit coupling, which narrows the ground state's gap by 0.07 eV. DD-RSH-CAM's share of exact exchange falls from 100% at short range to 24% at long range, which is the inverse of the crystal's electronic permittivity, and is half way between at 0.3 Å. Where a band edge is made of d levels whose shell isn't full, DD-RSH-CAM's gap can be far too wide: by 1 to 3 eV in the monoxides from MnO to NiO (Liu et al., 2020, J. Phys.: Condens. Matter 32, 015502). In our tests it is 0.7 eV too wide in TiO₂, whose shell is empty, and in LiCoO₂, whose cobalt has no moment, it is 6.5 eV where HSE06 gives 4.2.", "As the Fermi level rises through the gap, the defect's charge seems to go from +3 to −1. (+3/−1) isn't settled: at a charge of +2, its electron might trap itself in so polar a crystal, and no distortion that would trap it was calculated. Whatever that state's energy, the charges +3 and +1 cross 2.16 eV above the valence-band top and 4.06 eV below the conduction-band bottom. The charge of −1 may not be stable at all, since the state at a charge of +2 may lie lower.", "Counting from the valence-band top, the study from r²SCAN's energies, in HSE06's gap of 5.0 eV, has (+3/0) unsettled at 0.80 eV; (0/−1) at 1.11 eV. That puts (0/−1) 3.85 eV below HSE06's conduction-band bottom. That study's energy at a charge of 0 isn't plain r²SCAN's, whose self-interaction tends to spread a carrier. The trapped hole's energy is taken from its orbital, as calculated in the same structure without that carrier.", "At a charge of −1, it has 6 O at 2.45 to 2.48 Å, where Y had 6 O at 2.24 Å. At a charge of +3, it has 6 O at 2.45 to 2.73 Å, where Y had 6 O at 2.24 Å, and lies 0.6 Å off the site, and 2 O atoms have moved 1.5 to 1.7 Å off their sites, and two O have formed a bond of 1.49 Å.", "At a charge of +3, DD-RSH-CAM leaves a force of 1.6 eV/Å, net of any in the perfect cell, on an atom, so that state might gain up to some tenths of an eV by relaxing. With self-interaction taken out, the study in r²SCAN traps a hole 1.11 eV from the valence-band top, at a charge of 0. Methods can differ by half an eV or more on such a carrier, even on one structure.", "These further numbers aren't settled. By DD-RSH-CAM's own states, at +3, +1, 0 and −1, (+3/−1) lies 1.77 eV above the valence-band top.", "Another form of this crystal is 1 meV per atom lower, so this one may be unstable to a distortion that this supercell can't hold."], "on_the_method": {"known_error": "This sort of defect wasn't checked systematically, but donors' levels deeper than 0.1 eV were 0.4 eV from measured ones on average, and anion vacancies' 0.2 eV."}}, "run_times": {"this_property": ["Our DFT code, r²SCAN DFPT permittivity and Born charges with their ground state (10 atoms, 4×4×4 k-mesh, further k-points of its own for the field's response): 17 s on 4 vCPUs (AMD EPYC).", "Our DFT code, RPA@r²SCAN dielectric matrix at one q-point with its ground state (10 atoms, 4 k-points, 631 empty bands, 150 eV screening cutoff): 8 s on 16 vCPUs (AMD EPYC).", "Our DFT code, DD-RSH-CAM single point (10 atoms, 4×4×4 k-mesh): 16 s on 16 vCPUs (AMD EPYC).", "Our DFT code, HSE06 single point (10 atoms, 4×4×4 k-mesh): 15 s on 16 vCPUs (AMD EPYC).", "Our DFT code, r²SCAN single point with band energies (10 atoms, 5×5×5 k-mesh, bands at 4 k-points): 6 s on 4 vCPUs (AMD EPYC).", "Our DFT code, r²SCAN DFPT Γ-point phonons, permittivity and Born charges with their ground state (10 atoms, 4×4×4 k-mesh, further k-points of its own for the field's response): 40 s on 4 vCPUs (Intel Xeon).", "pydefect, finite-size charge corrections, 31 runs: 2 to 4 s each on 4 vCPUs, summing to 70 s.", "Its runs, timed or not, include those on the perfect crystal, and the semilocal search for the defect's structures."]}}